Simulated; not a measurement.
{"formula": "Be2TeS", "space_group": "I-42d", "property": "point defect", "of": {"defect": "Al on Be's site"}, "method": {"name": "r²SCAN supercell at one k-point, searched from several starting structures in PBEsol, corrected for its size, and set against HSE06's band edges", "program": "VASP 6.6.1, with our DFT code for the band edges and the permittivity, and pydefect 0.10.1 for the correction"}, "notes": ["Charges from +1 to −1 were calculated, in a supercell of 48 atoms whose images lie 9.8 Å apart. There, at one mean-value k-point, away from Γ, VASP relaxed eleven defect structures with PBEsol, and then, with r²SCAN, the best at each charge that the defect held. A relaxation stops, often at its first step in the second functional, once it is predicted to gain under 4 meV more in the first or 8 meV in the second, and that gain is counted. One that runs out of steps may have up to 50 meV left. The size correction (after Kumagai and Oba) uses a static permittivity of 8.0 to 8.1 by axis.", "The remaining notes are on the crystal's structure and ground state.", "The gap in r²SCAN is typically 20 to 30% too narrow, by our tests.", "With spin–orbit coupling a gap in r²SCAN is usually too narrow, so it needn't be nearer the real one than the gap without."], "caution": "Some of these results are doubtful; see the notes after them.", "values": {"host_band_gap_eV": 2.99, "stable_charges": [1, 0, -1], "transition_levels": [{"charges": "+1/0", "above_valence_band_eV": 2.85, "below_conduction_band_eV": 0.14}, {"charges": "0/-1", "above_valence_band_eV": 2.91, "below_conduction_band_eV": 0.08}], "formation_energy_with_fermi_level_at_valence_band_top_eV": {"+1": -0.98, "0": 1.86, "-1": 4.78}, "formation_energy_with_fermi_level_in_mid_gap_eV": 0.51, "growth_for_these_energies": {"favours_the_defect": "most", "chemical_potentials_from_elements_at_0_K_eV": {"Al": -0.01, "Be": 0.0}, "in_equilibrium_with": ["the phases into which the crystal would decompose, in its place", "solid BeTe from the Materials Project", "solid AlTe (structure by analogy)"]}, "unpaired_electrons": {"+1": 0, "0": 1, "-1": 0}}, "structure": {"cell": {"a": 5.266, "c": 10.492}, "sites": [["Be", "8d", 0.2965, 0.25, 0.125], ["Te", "4a", 0, 0, 0], ["S", "4b", 0, 0, 0.5]], "relaxed_in": "r²SCAN", "starting_structure": "a calculated one from the Alexandria database"}, "ground_state": {"method": "r²SCAN", "program": "our DFT code", "energy_above_hull_meV_per_atom": 72, "magnetic_order": "none"}, "notes_on_the_results": {"notes": ["Aligned by the mean electrostatic potential, HSE06's valence-band top lies 0.35 eV below r²SCAN's, and its conduction-band bottom 0.02 eV above r²SCAN's, whose gap is 2.62 eV with the supercell's settings. These values leave out spin–orbit coupling, which narrows the ground state's gap by 0.12 eV. Unless it is said below, a deep level stays put while those edges move, so its depth changes by that edge's shift.", "At a charge of +1, it has 2 S at 2.27 Å and 2 Te at 2.57 Å, where Be had 2 S at 2.15 Å and 2 Te at 2.43 Å. At a charge of 0, with one unpaired electron and 44% of the atoms' spin on one Al and one S, it has 2 S at 2.32 Å and 2 Te at 2.58 to 2.73 Å, where Be had 2 S at 2.15 Å and 2 Te at 2.43 Å, and lies 0.4 Å off the site. At a charge of −1, it has 1 Be at 2.30 Å, 2 S at 2.36 to 2.40 Å and 1 Te at 2.63 Å, where Be had 2 S at 2.15 Å and 2 Te at 2.43 Å (of which 1 Te is now 2.91 Å away), and lies 0.6 Å off the site.", "These energies put the crystal 72 meV per atom above its competing phases of other formulas, so it is taken as level with them, which narrows the chemical potentials' range or fixes them.", "These further numbers aren't settled. At a charge of 0 the search for a trapped electron found one that is bound by 0.30 eV, but only 22% of it lies on its leading atom. The distortion that traps the electron costs 1.21 eV, so that its light would peak at 1.48 eV.", "With the Fermi level less than 0.98 eV above the valence-band top its energy is below zero, so it would form until it had pushed the Fermi level back. No growth is in equilibrium with so unstable a crystal. Its own atoms' chemical potentials are on average 0.07 eV higher than those that are used, and one element's may be many times that, which would shift the formation energies, but not the levels.", "The level (0/−1) lies so near the conduction-band bottom that the charge −1 may not be stable. The charge 0 is stable by only 0.03 eV, which is within this method's error, so it may not be stable at all. Only the nearest neighbours are listed, so longer bonds may be left out. HSE06 often makes so wide a gap too narrow, by a few tenths of an eV or, in the widest, by over 2 eV, so levels may lie further from one edge or both than is given, and one just inside the true gap may be missed. The edges' error also passes into the formation energies of charged states, and of those with a shallow or localised carrier."], "on_the_method": {"known_error": "Twenty donors' levels were 0.15 eV from measured ones on average, but the seven deeper than 0.1 eV were 0.4 off and the worst 1.4; formation energies were 0.5 eV off for Schottky and Frenkel pairs, nearly all in halides, and a like calculation of neutral oxygen vacancies was 0.8 eV off."}}, "run_times": {"this_property": ["Our DFT code, HSE06 single point with band energies (8 atoms, 75 k-points, bands at 1 k-point): 39 s on 16 vCPUs (Intel Xeon).", "Our DFT code, r²SCAN single point with band energies (8 atoms, 147 k-points, bands at 4 k-points): 8 s on 4 vCPUs (Intel Xeon).", "Our DFT code, r²SCAN DFPT Γ-point phonons, permittivity and Born charges with their ground state (8 atoms, 5×5×5 k-mesh, further k-points of its own for the field's response): 18 s on 16 vCPUs (AMD EPYC).", "pydefect, finite-size charge corrections, 18 runs: 2 to 4 s each on 4 vCPUs (Intel Xeon), summing to 44 s.", "Its runs, timed or not, include those on the perfect crystal, and any on an element, but not those behind its hull of competing phases."]}}